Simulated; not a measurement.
{"formula": "Zr6C2NS3", "space_group": "C2/m", "property": "relaxed structure and formation energy", "method": {"name": "r²SCAN", "program": "dft", "known_error": "On compounds other than oxides and halides in our tests, it missed measured formation enthalpies by 0.06 eV per atom and volumes by 1.6% on average. Its competing phases and elements may have used any of our builds. Put on one zero, their energies agreed within 0.13 meV per atom in nine of ten, but about one magnetic run in fifty ended in another state."}, "notes": ["A learned potential took the relaxation's first steps, and DFT finished it. No distortion of lower symmetry was looked for, except any that an order of spins or orbitals brings, so the crystal may be unstable against one.", "The hull is built from a list of measured and predicted phases of these elements, in the same method. Most of those were relaxed by a learned potential and then loosely by DFT, which in a few left the potential's cell as it was.", "In our tests the cohesive energies of 22 transition metals missed by 0.4 eV per atom on average, and a compound carries its elements' errors in proportion.", "The states at the Fermi level are averaged over about 0.1 eV.", "A label such as Zr1 counts that element's sites, in the structure's order.", "Our list of phases has no other structure of this formula, so none was compared."], "structure": {"cell": {"a": 5.964, "b": 10.332, "c": 6.344, "beta": 108.3}, "sites": [["Zr", "4i", 0.2694, 0, 0.8041], ["Zr", "8j", 0.2327, 0.1674, 0.1955], ["C", "4g", 0, 0.3335, 0], ["N", "2a", 0, 0, 0], ["S", "2d", 0, 0.5, 0.5], ["S", "4h", 0, 0.1676, 0.5]], "relaxed_in": "r²SCAN", "before_relaxation": {"source": "a calculated one from the Alexandria database", "space_group": "C2/m", "cell": {"a": 5.973, "b": 10.341, "c": 6.389, "beta": 108.14}, "sites": [["Zr", "4i", 0.2686, 0, 0.8028], ["Zr", "8j", 0.2325, 0.1671, 0.1966], ["C", "4g", 0, 0.3336, 0], ["N", "2a", 0, 0, 0], ["S", "2d", 0, 0.5, 0.5], ["S", "4h", 0, 0.1679, 0.5]]}}, "values": {"formation_energy_eV_per_atom": -1.584, "energy_above_hull_meV_per_atom": 86, "cohesive_energy_eV_per_atom": 6.84, "band_gap_eV": 0.0, "states_at_fermi_level_per_eV_per_atom": 0.5, "unenhanced_sommerfeld_coefficient_mJ_per_K2_per_mol_of_atoms": 1.18, "density_g_per_cm3": 6.1, "volume_Å3_per_atom": 15.47, "magnetic_order": "none", "dimensions_of_bonding": 3, "is_polar": false, "nearest_neighbours_Å": {"Zr–C": 2.31, "Zr–N": 2.32, "Zr–S": 2.69}, "neighbours": {"Zr1": "2 C at 2.31 Å, 1 N at 2.32 Å, 3 S (1 at 2.70 and 2 at 2.71 Å) and 9 Zr at 3.07 to 3.46 Å [ZrC₂NS₃ octahedron, angles 79 to 96°]", "Zr2": "2 C at 2.31 Å, 1 N at 2.32 Å, 3 S (1 at 2.69 and 2 at 2.71 Å) and 9 Zr at 3.07 to 3.46 Å [ZrC₂NS₃ octahedron, angles 79 to 97°]", "C": "6 Zr at 2.31 Å", "N": "6 Zr at 2.32 Å", "S1": "6 Zr (2 at 2.70 and 4 at 2.71 Å)", "S2": "6 Zr (2 at 2.69 and 4 at 2.71 Å)"}, "lowest_mixture_of_other_formulas": [{"formula": "Zr2CS", "space_group": "P6_3/mmc", "share_of_atoms": 0.667, "formation_energy_eV_per_atom": -1.552, "structure_is_from": "the Materials Project"}, {"formula": "ZrN", "space_group": "P6_3/mmc", "share_of_atoms": 0.167, "formation_energy_eV_per_atom": -1.953, "structure_is_from": "our own calculations"}, {"formula": "ZrS", "space_group": "P-6m2", "share_of_atoms": 0.167, "formation_energy_eV_per_atom": -1.859, "structure_is_by_analogy": true}], "energy_above_that_mixture_meV_per_atom": 86}, "notes_on_the_results": {"notes": ["Through its 2 C, 1 N and 3 S, each Zr shares edges with 12 Zr, and corners with 6 Zr (Zr–C/N/S–Zr 180°).", "The formation energy is relative to ω-Zr (lower in r²SCAN than its usual form), graphite, N₂ molecules and orthorhombic S₈.", "The ZrN in the mixture lies 16 meV per atom below a measured form, which is in space group Fm-3m (COD 1538058).", "No lower state came from starting with parallel spins."]}, "run_times": {"relaxation_and_ground_state": ["The learned potential PET-MAD, first guess at the structure, which DFT may not use (12 atoms): 13 s on 4 vCPUs (AMD EPYC).", "r²SCAN single point, 2 runs (12 atoms): 12 s (60 k-points, spin-polarised) and 14 s (180 k-points, light settings) on 4 vCPUs (AMD EPYC).", "r²SCAN single point, 3 runs (12 atoms): from 7 s (180 k-points, spin-polarised, light settings) to 14 s (480 k-points) on 16 vCPUs (AMD EPYC), summing to 31 s.", "r²SCAN relaxation (12 atoms, 192 k-points, 6 steps): 12 s on 16 vCPUs (AMD EPYC).", "r²SCAN single point with band energies (12 atoms, 240 k-points, bands at 366 k-points): 21 s on 16 vCPUs (AMD EPYC).", "Together these used 20 vCPU-minutes."]}}